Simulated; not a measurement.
{"series": "Guests making the same hops into vacancies of amorphous Ta₅₀Si₂₀N₃₀, in which only the guest changes", "guest": "Pd", "host": "amorphous Ta₅₀Si₂₀N₃₀", "what": "One Pd atom on a site of Ta, hopping into a vacancy of that site's element beside it. A real glass needn't diffuse by vacancies, which can close up, above all when it's warm.", "method": "Plane-wave PAW DFT in our DFT code, in neutral cells at the host's own lattice, with a Gaussian smearing of 0.1 eV and no vibrational terms. r²SCAN relaxed the atoms to about 0.025 eV/Å, and ran climbing-image elastic bands to 0.06, at the one k-point (¼, ¼, ¼) and without the program's default test that a top has only one unstable direction. Its energies are single points with a search for lower electronic states, on a shifted 2×2×2 mesh, with a smooth cutoff centred on 510 eV, and are extrapolated to no smearing. PBEsol and RPBE have the same structures, scaled to the host's volume in that functional, with no relaxation or search of their own, so a very low barrier can come out negative. They start from r²SCAN's state, or for a foreign guest from V to Ni afresh, with a moment on it.", "search": "The learned potential PET-MAD-S 1.6 tried 24 random vacancies, each with up to three of its nearest like atoms. 23 stayed open at both ends of a hop with a barrier, and each took its easiest such hop. r²SCAN ran 12 of them for the host's own atom, and these are among those that it confirmed. So they aren't a fair sample of all its sites, and probably favour that atom over a guest. A guest starts from that atom's band. The potential also relaxed three bowed paths for it, and r²SCAN ran the lowest that went another way, if that was about as low. Other neighbours' hops, and the vacancy's way back round the guest, weren't tried.", "definitions": "The substitution energy is that of exchanging a host atom for the guest, with both elements as reservoirs. It and the binding count from any lower state to which the host relaxed once its atom was put back (host_settled_by_eV). A vacancy's formation energy is against its own element too. The binding is positive where the guest makes the vacancy cheaper to form. The barrier is the path's top over its start. The activation over the host's own atom is the guest's barrier, less that atom's on the same hop and less the binding. An element's reference is its crystal, relaxed in each functional: face-centred cubic Pd (μB an atom: 0.4 in r²SCAN, 0.2 in PBEsol, 0.4 in RPBE, though the real metal is no magnet); body-centred cubic Ta. A rate is (kT/h) exp(−barrier/kT), with that prefactor assumed, for a guest that is already at the start. It ignores the hop back, and so is no rate of diffusion. Neighbours lie within 0.45 Å of the sum of the two covalent radii. Charges and volumes are Bader's, and are null where the program warned of unstable basins at or beside the guest, and for Be, whose charges proved erratic. Moments are Hirshfeld's, and in a host that is otherwise no magnet a small one on the cell alone may be an artefact. atoms_near lists those within 3.6 Å of the guest, by their x, y and z from it in Å. band is at the one k-point, and gives each image's distance of the guest from its start in Å, and its energy in eV. Of the other bands, an unfinished one was usually stopped as too high, so its top is no saddle, and one to no well ends under 0.05 eV below its top. band's_warnings are the program's own codes. estimated_change_at_a_relaxed_volume_eV comes from the pressures and the bulk modulus, and isn't included in any value.", "lab_check": "This sort of host hasn't been checked. In metallic glasses, changes between guests in the main method's mean activation over the host's own atom missed those in measured activation energies of diffusion by 105% of their size.", "known_errors": "Sites differ, and one guest's barriers in one host scatter by a median 60% of their mean. A missed path leaves a barrier too high. Twice as many bowed paths from another seed moved 48 barriers by a mean of 0.000 eV (0.0% of their mean size). Going from the one k-point to the mesh moved 1309 barriers of voids and vacancies by a mean of 0.05 eV (5% of their mean size), and a 3×3×3 mesh then moved 16 voids' barriers by a mean of 0.02 eV (1% of their mean size). VASP's r²SCAN, on the same structures, differed from 23 barriers by a mean of 0.005 eV (0.5% of their mean size). The test of a top's order left 13 voids' barriers unchanged, 12 of them in metallic glasses. Three more, in trial cells of nitrides, gave no comparison, as the repeat found a lower start. No larger cell was tried.", "the_host": {"cells": "3 periodic cells with no surface, chosen from four or five for a low energy and no strong Bragg peak, though so small a cell can be partly ordered or demixed. Learned potentials quenched them from the melt (NEP89, under 1 GPa, at about 9, 30 and 100 K/ps), with springs to keep hot anions from pairing. The learned PET-MAD-S 1.6 annealed each briefly and kept whichever of 750 or more local disturbances, swaps of unlike atoms among them, lowered it, and r²SCAN relaxed it to about zero stress. Such a glass can still settle further, and a deposited film can be more porous, less pure or crystalline.", "atoms_in_a_cell": {"N": 33, "Si": 22, "Ta": 55}, "in_r²SCAN_without_spin": {"density_g_cm3": 12.28, "one_cell's_rough_bulk_modulus_GPa": 220, "states_at_the_Fermi_level_per_eV_and_atom": 0.37, "mean_Bader_charges_e": {"N": -1.72, "Si": -0.85, "Ta": 1.37}}}, "over_the_hops": {"on_Ta_sites": {"substitution_energy_eV": {"count": 4, "mean": {"r²SCAN": 1.09, "PBEsol": 1.11, "RPBE": 0.9}, "r²SCAN's_range": [0.72, 1.28], "r²SCAN's_standard_error": 0.13, "methods'_agreement_beyond_0.05_eV": {"on_each_member's_sign": {"agree": 4, "disagree": 0}, "on_each_pair's_order": {"agree": 5, "disagree": 0, "too_close_to_tell": 1}}}, "binding_to_the_vacancy_eV": {"count": 4, "mean": {"r²SCAN": 0.16, "PBEsol": 0.11, "RPBE": 0.16}, "r²SCAN's_range": [-0.07, 0.48], "r²SCAN's_standard_error": 0.12, "methods'_agreement_beyond_0.05_eV": {"on_each_member's_sign": {"agree": 3, "disagree": 0, "too_close_to_tell": 1}, "on_each_pair's_order": {"agree": 5, "disagree": 0, "too_close_to_tell": 1}}}, "barrier_eV": {"count": 4, "mean": {"r²SCAN": 0.56, "PBEsol": 0.6, "RPBE": 0.5}, "r²SCAN's_range": [0.15, 1.2], "r²SCAN's_standard_error": 0.23, "methods'_agreement_beyond_0.05_eV": {"on_each_member's_sign": {"agree": 4, "disagree": 0}, "on_each_pair's_order": {"agree": 5, "disagree": 0, "too_close_to_tell": 1}}}, "activation_over_the_host's_own_atom_eV": {"count": 4, "mean": {"r²SCAN": -1.37, "PBEsol": -1.24, "RPBE": -1.27}, "r²SCAN's_range": [-2.21, -0.94], "r²SCAN's_standard_error": 0.3, "methods'_agreement_beyond_0.05_eV": {"on_each_member's_sign": {"agree": 4, "disagree": 0}, "on_each_pair's_order": {"agree": 5, "disagree": 1}}}}}, "hops": [{"hop": 1, "cell": 1, "between_sites_of": "Ta", "barrier_eV": {"r²SCAN": 0.49, "PBEsol": 0.44, "RPBE": 0.43}, "end_over_start_eV": {"r²SCAN": 0.35, "PBEsol": 0.31, "RPBE": 0.32}, "substitution_energy_eV": {"r²SCAN": 1.23, "PBEsol": 1.2, "RPBE": 1.05}, "binding_to_the_vacancy_eV": {"r²SCAN": 0.04, "PBEsol": 0.08, "RPBE": 0.12}, "activation_over_the_host's_own_atom_eV": {"r²SCAN": -1.39, "PBEsol": -1.3, "RPBE": -1.3}, "barrier_of_the_host's_own_atom_eV": {"r²SCAN": 1.83, "PBEsol": 1.65, "RPBE": 1.61}, "vacancy's_formation_energy_with_no_guest_eV": {"r²SCAN": 1.97, "PBEsol": 2.22, "RPBE": 1.62}, "barrier_in_VASP_on_the_same_structures_eV": {"r²SCAN": 0.48}, "log10_of_the_hop's_rate_per_s": {"100 °C": {"r²SCAN": 6.3, "PBEsol": 7.0, "RPBE": 7.1, "spread": 0.8}, "400 °C": {"r²SCAN": 9.5, "PBEsol": 9.9, "RPBE": 9.9, "spread": 0.4}}, "in_r²SCAN": {"with_no_vacancy": {"distance_from_the_site_Å": 0.5, "neighbours": {"N": {"count": 1, "shortest_Å": 2.23, "mean_Å": 2.23}, "Si": {"count": 2, "shortest_Å": 2.29, "mean_Å": 2.32}, "Ta": {"count": 5, "shortest_Å": 2.8, "mean_Å": 2.99}}, "charge_e": -0.82, "volume_Å³": 18.7, "moment_μB": 0.0}, "at_the_start": {"neighbours": {"N": {"count": 1, "shortest_Å": 2.27, "mean_Å": 2.27}, "Si": {"count": 3, "shortest_Å": 2.36, "mean_Å": 2.56}, "Ta": {"count": 6, "shortest_Å": 2.93, "mean_Å": 3.23}}, "charge_e": -0.55, "volume_Å³": 20.0, "moment_μB": 0.0, "atoms_near": "N -1.46 1.14 -1.30; Si -1.66 -1.64 0.33; Si -0.22 -0.68 2.28; N 1.60 1.97 0.69; Si 2.76 -0.98 0.02; Ta -1.99 2.09 0.50; Ta 0.89 -2.85 -0.50; Ta 0.30 2.03 2.38; Ta 2.84 1.45 -0.92; Ta -3.24 0.13 -1.20; Si 1.94 -1.88 2.20; Ta -0.49 2.66 -2.23"}, "at_the_top": {"neighbours": {"N": {"count": 1, "shortest_Å": 2.37, "mean_Å": 2.37}, "Si": {"count": 1, "shortest_Å": 2.51, "mean_Å": 2.51}, "Ta": {"count": 8, "shortest_Å": 2.66, "mean_Å": 3.14}}, "charge_e": -0.45, "volume_Å³": 19.8, "moment_μB": 0.0}, "moving_most_across_the_top": "the guest", "at_the_end": {"neighbours": {"Si": {"count": 1, "shortest_Å": 2.4, "mean_Å": 2.4}, "Ta": {"count": 7, "shortest_Å": 2.69, "mean_Å": 3.05}}, "charge_e": -0.6, "volume_Å³": 20.7, "moment_μB": 0.0}, "jump_Å": 2.53, "neighbours_left_behind": 8, "other_atoms_that_moved_over_1_Å": [], "band": [[0.0, 0.0], [0.4, 0.04], [0.9, 0.03], [1.4, 0.06], [1.8, 0.32], [2.2, 0.44], [2.5, 0.35]], "moved_with_spin": false, "rise_in_the_cell's_pressure_from_start_to_top_GPa": -0.22, "estimated_change_at_a_relaxed_volume_eV": {"barrier": 0.0}}}, {"hop": 2, "cell": 1, "between_sites_of": "Ta", "barrier_eV": {"r²SCAN": 0.15, "PBEsol": 0.21, "RPBE": 0.15}, "end_over_start_eV": {"r²SCAN": -0.08, "PBEsol": -0.08, "RPBE": -0.14}, "substitution_energy_eV": {"r²SCAN": 1.12, "PBEsol": 1.09, "RPBE": 0.92}, "binding_to_the_vacancy_eV": {"r²SCAN": 0.19, "PBEsol": 0.09, "RPBE": 0.18}, "activation_over_the_host's_own_atom_eV": {"r²SCAN": -2.21, "PBEsol": -2.05, "RPBE": -1.99}, "barrier_of_the_host's_own_atom_eV": {"r²SCAN": 2.17, "PBEsol": 2.18, "RPBE": 1.96}, "vacancy's_formation_energy_with_no_guest_eV": {"r²SCAN": 1.05, "PBEsol": 1.35, "RPBE": 0.87}, "log10_of_the_hop's_rate_per_s": {"100 °C": {"r²SCAN": 10.9, "PBEsol": 10.0, "RPBE": 10.9, "spread": 0.9}, "400 °C": {"r²SCAN": 12.0, "PBEsol": 11.6, "RPBE": 12.0, "spread": 0.4}}, "in_r²SCAN": {"with_no_vacancy": {"distance_from_the_site_Å": 0.5, "neighbours": {"N": {"count": 1, "shortest_Å": 2.3, "mean_Å": 2.3}, "Si": {"count": 3, "shortest_Å": 2.41, "mean_Å": 2.59}, "Ta": {"count": 9, "shortest_Å": 2.81, "mean_Å": 3.25}}, "charge_e": -0.47, "volume_Å³": 17.9, "moment_μB": 0.0}, "at_the_start": {"neighbours": {"N": {"count": 2, "shortest_Å": 2.34, "mean_Å": 2.41}, "Si": {"count": 3, "shortest_Å": 2.42, "mean_Å": 2.53}, "Ta": {"count": 5, "shortest_Å": 3.18, "mean_Å": 3.26}}, "charge_e": -0.28, "volume_Å³": 19.4, "moment_μB": 0.0, "atoms_near": "N -0.30 1.76 -1.51; Si -2.06 -0.89 0.90; Si -0.60 1.34 1.96; N 1.30 -1.45 1.52; Si -1.03 -2.35 -0.91; Ta -1.15 2.97 0.01; Ta 2.11 0.38 2.37; Ta -0.25 -1.26 3.00; Ta 0.20 0.67 -3.24; Ta 1.59 2.60 -1.37; N 2.12 -2.38 -1.32; Si 3.41 0.88 0.08"}, "at_the_top": {"neighbours": {"N": {"count": 1, "shortest_Å": 2.19, "mean_Å": 2.19}, "Si": {"count": 3, "shortest_Å": 2.29, "mean_Å": 2.44}, "Ta": {"count": 3, "shortest_Å": 3.0, "mean_Å": 3.21}}, "charge_e": -0.43, "volume_Å³": 20.5, "moment_μB": 0.0, "atoms_near": "N 0.65 1.76 -1.12; Si -1.28 -0.88 1.67; Si -0.07 -2.39 -0.51; Si 0.36 1.17 2.29; Ta -0.19 2.96 0.44; Si -2.54 1.71 -0.10; Ta 1.16 0.64 -2.85; N 0.04 -1.07 -3.11; N 2.28 -1.49 2.00; Ta -2.59 -2.36 -0.05"}, "moving_most_across_the_top": "the guest", "at_the_end": {"neighbours": {"Si": {"count": 4, "shortest_Å": 2.3, "mean_Å": 2.51}, "Ta": {"count": 5, "shortest_Å": 2.79, "mean_Å": 3.16}}, "charge_e": -0.68, "volume_Å³": 18.9, "moment_μB": 0.0}, "jump_Å": 2.68, "neighbours_left_behind": 6, "other_atoms_that_moved_over_1_Å": [], "band": [[0.0, 0.0], [0.3, 0.02], [0.6, 0.1], [1.0, 0.22], [0.06], [1.9, 0.02], [2.4, -0.01], [2.7, -0.05]], "moved_with_spin": false, "rise_in_the_cell's_pressure_from_start_to_top_GPa": 0.29, "estimated_change_at_a_relaxed_volume_eV": {"barrier": 0.0}}}, {"hop": 3, "cell": 2, "between_sites_of": "Ta", "barrier_eV": {"r²SCAN": 0.39, "PBEsol": 0.46, "RPBE": 0.32}, "end_over_start_eV": {"r²SCAN": -0.27, "PBEsol": -0.17, "RPBE": -0.37}, "substitution_energy_eV": {"r²SCAN": 1.28, "PBEsol": 1.3, "RPBE": 1.07}, "binding_to_the_vacancy_eV": {"r²SCAN": -0.07, "PBEsol": -0.12, "RPBE": -0.11}, "activation_over_the_host's_own_atom_eV": {"r²SCAN": -0.94, "PBEsol": -0.88, "RPBE": -0.87}, "barrier_of_the_host's_own_atom_eV": {"r²SCAN": 1.39, "PBEsol": 1.46, "RPBE": 1.3}, "vacancy's_formation_energy_with_no_guest_eV": {"r²SCAN": 1.2, "PBEsol": 1.54, "RPBE": 0.99}, "log10_of_the_hop's_rate_per_s": {"100 °C": {"r²SCAN": 7.6, "PBEsol": 6.6, "RPBE": 8.5, "spread": 1.9}, "400 °C": {"r²SCAN": 10.2, "PBEsol": 9.7, "RPBE": 10.7, "spread": 1.0}}, "in_r²SCAN": {"with_no_vacancy": {"distance_from_the_site_Å": 0.6, "neighbours": {"N": {"count": 1, "shortest_Å": 2.12, "mean_Å": 2.12}, "Si": {"count": 3, "shortest_Å": 2.31, "mean_Å": 2.55}, "Ta": {"count": 6, "shortest_Å": 2.79, "mean_Å": 2.98}}, "charge_e": -0.44, "volume_Å³": 16.8, "moment_μB": 0.0}, "at_the_start": {"neighbours": {"N": {"count": 2, "shortest_Å": 2.12, "mean_Å": 2.15}, "Si": {"count": 3, "shortest_Å": 2.41, "mean_Å": 2.54}, "Ta": {"count": 4, "shortest_Å": 2.86, "mean_Å": 3.26}}, "charge_e": -0.02, "volume_Å³": 17.8, "moment_μB": 0.0, "atoms_near": "N 0.88 -1.78 -0.74; N -0.87 1.71 1.03; Si 0.84 -0.38 2.23; Si -1.67 -0.24 -1.92; Si 0.08 1.37 -2.26; Ta -2.67 0.82 0.64; N 2.84 0.42 -0.87; Ta 2.80 1.16 1.06; Ta -0.42 -2.71 -2.10; Ta 2.70 -1.46 -1.69; N 1.96 2.90 0.25; Ta 0.59 2.94 1.97"}, "at_the_top": {"neighbours": {"N": {"count": 2, "shortest_Å": 2.08, "mean_Å": 2.31}, "Si": {"count": 2, "shortest_Å": 2.34, "mean_Å": 2.46}, "Ta": {"count": 4, "shortest_Å": 2.79, "mean_Å": 3.23}}, "charge_e": -0.14, "volume_Å³": 19.1, "moment_μB": 0.0, "atoms_near": "N 1.22 -1.28 -1.10; Si 1.21 0.23 1.98; N -0.61 2.33 0.77; Si -1.34 0.31 -2.19; Ta -2.37 1.43 0.34; Si 0.45 -2.16 2.33; Ta -0.13 -2.15 -2.41; Si 0.28 2.04 -2.50; N -1.69 -2.68 -1.11; Ta 1.95 -2.80 -0.01; N 3.10 0.99 -1.14; N -3.40 -0.59 0.36; Ta -0.92 1.41 3.05"}, "moving_most_across_the_top": "the guest", "at_the_end": {"neighbours": {"Si": {"count": 2, "shortest_Å": 2.38, "mean_Å": 2.39}, "Ta": {"count": 6, "shortest_Å": 2.88, "mean_Å": 3.09}}, "charge_e": -0.65, "volume_Å³": 20.0, "moment_μB": 0.0}, "jump_Å": 2.22, "neighbours_left_behind": 7, "other_atoms_that_moved_over_1_Å": [], "band": [[0.0, 0.0], [0.3, 0.12], [0.7, 0.45], [1.1, 0.16], [-0.14], [1.9, -0.19], [2.2, -0.2]], "moved_with_spin": false, "rise_in_the_cell's_pressure_from_start_to_top_GPa": 0.29, "estimated_change_at_a_relaxed_volume_eV": {"barrier": 0.0}}}, {"hop": 4, "cell": 3, "between_sites_of": "Ta", "barrier_eV": {"r²SCAN": 1.2, "PBEsol": 1.27, "RPBE": 1.1}, "end_over_start_eV": {"r²SCAN": 0.62, "PBEsol": 0.62, "RPBE": 0.55}, "substitution_energy_eV": {"r²SCAN": 0.72, "PBEsol": 0.84, "RPBE": 0.54}, "binding_to_the_vacancy_eV": {"r²SCAN": 0.48, "PBEsol": 0.39, "RPBE": 0.45}, "activation_over_the_host's_own_atom_eV": {"r²SCAN": -0.96, "PBEsol": -0.73, "RPBE": -0.92}, "barrier_of_the_host's_own_atom_eV": {"r²SCAN": 1.68, "PBEsol": 1.61, "RPBE": 1.57}, "log10_of_the_hop's_rate_per_s": {"100 °C": {"r²SCAN": -3.3, "PBEsol": -4.3, "RPBE": -2.0, "spread": 2.3}, "400 °C": {"r²SCAN": 4.1, "PBEsol": 3.6, "RPBE": 4.9, "spread": 1.3}}, "in_r²SCAN": {"with_no_vacancy": {"distance_from_the_site_Å": 0.7, "neighbours": {"N": {"count": 1, "shortest_Å": 2.2, "mean_Å": 2.2}, "Si": {"count": 4, "shortest_Å": 2.47, "mean_Å": 2.61}, "Ta": {"count": 7, "shortest_Å": 2.8, "mean_Å": 3.1}}, "charge_e": -0.62, "volume_Å³": 17.6, "moment_μB": 0.0}, "at_the_start": {"neighbours": {"N": {"count": 1, "shortest_Å": 2.2, "mean_Å": 2.2}, "Si": {"count": 4, "shortest_Å": 2.45, "mean_Å": 2.55}, "Ta": {"count": 6, "shortest_Å": 2.93, "mean_Å": 3.18}}, "charge_e": -0.56, "volume_Å³": 19.2, "moment_μB": 0.0, "atoms_near": "N 1.05 0.97 -1.68; Si -2.29 -0.80 0.35; Si -0.52 -2.16 1.06; Si -1.61 0.03 -1.88; Si 1.37 0.22 2.46; Ta 2.03 -1.90 0.93; Ta -0.61 -2.51 -1.47; Ta -0.34 2.40 -1.74; Ta 2.88 0.36 -1.36; N 1.77 2.72 0.68; Si 1.82 -2.14 -2.01; Ta 0.60 -0.13 -3.43; Ta -1.39 0.72 3.13"}, "at_the_top": {"neighbours": {"Si": {"count": 2, "shortest_Å": 2.32, "mean_Å": 2.4}, "Ta": {"count": 3, "shortest_Å": 2.8, "mean_Å": 3.04}}, "charge_e": -0.5, "volume_Å³": 20.2, "moment_μB": 0.0, "atoms_near": "Si -1.32 -1.90 -0.18; Si -0.52 -0.89 -2.26; N -0.41 1.74 1.98; Ta -0.48 -0.11 2.75; Ta 0.79 1.55 -2.31; N 2.01 0.02 -2.13; N 0.34 2.82 -0.76; Si 0.47 -3.13 0.57; Si -2.63 1.90 -0.17; Si 2.54 -0.60 2.04; N 2.80 1.84 0.21; Ta 1.85 1.93 2.15"}, "moving_most_across_the_top": "the guest", "at_the_end": {"neighbours": {"Si": {"count": 3, "shortest_Å": 2.34, "mean_Å": 2.49}, "Ta": {"count": 5, "shortest_Å": 2.83, "mean_Å": 2.98}}, "charge_e": -0.77, "volume_Å³": 20.2, "moment_μB": 0.0}, "jump_Å": 2.47, "neighbours_left_behind": 7, "other_atoms_that_moved_over_1_Å": [], "band": [[0.0, 0.0], [0.3, 0.05], [0.6, 0.14], [0.8, 0.48], [1.1, 0.97], [1.4, 1.27], [1.8, 1.03], [2.1, 0.67], [2.3, 0.6], [2.4, 0.58], [2.5, 0.55]], "other_bands'_tops_eV": ["1.27"], "moved_with_spin": false, "rise_in_the_cell's_pressure_from_start_to_top_GPa": 0.28, "estimated_change_at_a_relaxed_volume_eV": {"barrier": 0.0}}}], "run_times": ["r²SCAN relaxations and elastic bands in our DFT code, for a hop into a vacancy, 4 runs (109 atoms): 32 to 40 s each on one H200.", "searches for lower electronic states, and single points in r²SCAN, PBEsol and RPBE, in our DFT code, 7 runs (109 to 110 atoms): 40 to 133 s each on one H200.", "a search for paths on the learned potential PET-MAD-S 1.6, 4 runs (109 atoms): 455 to 586 s each on 4 vCPUs (AMD EPYC).", "r²SCAN relaxations and elastic bands in our DFT code, for a hop into a vacancy, 4 runs (109 atoms): 47 to 62 s each on one H100.", "searches for lower electronic states, and single points in r²SCAN, PBEsol and RPBE, in our DFT code, 8 runs (109 to 110 atoms): 40 to 139 s each on one H100.", "r²SCAN relaxations in our DFT code, of a guest on the host's site, 4 runs (110 atoms): 332 to 655 s each on 8 vCPUs (AMD EPYC, Intel Xeon).", "r²SCAN relaxation of an element's crystal in our DFT code, 2 runs (1 atoms): 9 to 11 s each on 8 vCPUs (AMD EPYC).", "PBEsol relaxation of an element's crystal in our DFT code, 2 runs (1 atoms): 8 to 9 s each on 8 vCPUs (AMD EPYC).", "RPBE relaxation of an element's crystal in our DFT code, 2 runs (1 atoms): 8 to 9 s each on 8 vCPUs (AMD EPYC)."]}